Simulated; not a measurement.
{"title": "Diffusion of Ni through θ-TaN, by N vacancies", "series": ["Guests in θ-TaN, on the N site", "Ni in conducting nitrides, on a non-metal's site"], "method": "Plane-wave PAW DFT in our DFT code, in a neutral periodic cell of the ideal crystal, of fixed size, at 0 K, with no zero-point energy or spin–orbit coupling. The learned potential PET-OMat-S 1.0 proposed starting structures, and gives none of the values. r²SCAN relaxed them with quicker settings: a 2×2×2 k-mesh, a smearing of 0.2 eV, coarser grids, larger cores for a host's late metals, and plane waves that fade out around 390 eV. r²SCAN's energies are single points at those structures, on a 6×6×6 mesh (interpolated from a coarser one) with that cutoff at 510 eV and a search for lower electronic and magnetic states, and are extrapolated from a smearing of 0.1 eV to none. PBEsol, RPBE and optB86b-vdW gave single points on the coarse mesh, with spin only where r²SCAN has moments and with those structures stretched to each one's own lattice, and take r²SCAN's correction for the mesh. HSE06 did likewise at r²SCAN's lattice, for r²SCAN's lowest form and highest saddle alone, though a hybrid on so coarse a mesh is unreliable in a conductor. Tantalum has 13 valence electrons.", "search": "The potential found 9 forms and tried 57 paths between them. r²SCAN then made 10 relaxations, screened the saddles that could matter by single points, and made 9 climbing-image elastic bands, from bent starts. No saddle's vibrations were calculated. The search allows one vacancy, within 5.2 Å of the guest, and at most one host atom on a wrong site, so it leaves out clusters of vacancies. This is diffusion through the perfect lattice, while in a real film grain boundaries are often much faster.", "definitions": "The migration barrier is the highest saddle of the lowest path found on which the guest can travel without end, over the defect's lowest form. The pair has to travel as a whole, so the vacancy must also get round the guest, or leave it and come back. A binding energy is positive where the two attract. The activation energies are the highest saddle over the lone guest on its site, with and without the cost of making the vacancy, and hold at low temperature while few guests are paired. But where a vacancy costs less than the binding energy, most guests on these sites are paired in equilibrium, so the one with equilibrium vacancies counts from the pair, and equals the migration barrier. Clusters aren't allowed for. A guest that prefers another sort of site has to pay that difference too. A removed host atom goes to a reservoir at either of two limits. Each is where the host meets that pure element (body-centred cubic Ta; N₂ gas) or, if that comes first, where the other element's vacancies cost nothing. Each method has its own limits, which are named as in r²SCAN. These are outer bounds, which ignore antisites, the host's other compounds and any that the guest would form. A relaxation volume is by how much the defect would swell the crystal at a fixed shape (which the bulk modulus also assumes), and directions are on the conventional cell's three axes.", "known_errors": "Against measurements, the main method's activation energies with equilibrium vacancies, taken at a pure element's chemical potential or midway between the two and not at these records' narrower limits, were 51% off on average (2.25 eV, and at worst 101% too high, for Mo in MoSi₂) for 10 cases in TiC, ZrC, NbC, NiAl, MoSi₂, TiSi₂, CoSi₂ and TiN, and 9 were too high. That misses our mark for the values. The other functionals erred alike. The cell's size and the search's limits explain a part. The rest, which wasn't tested, is probably that real samples are off stoichiometry, and diffuse by clusters of defects or along boundaries. So diffusion in a real film may be many decades faster. The barrier wasn't checked apart from the other terms. In tests, a final mesh 1.6 times as dense moved 9 barriers by 0.01 eV on average (0.4% of their size, and 0.03 eV at most), and 21 vacancies' formation energies by 0.03 eV on average (1.4% of their size, and 0.13 eV at most). Cells of twice the size moved 14 barriers by 0.09 eV on average (3.0% of their size, and 0.39 eV at most), and 12 vacancies' formation energies by 0.07 eV on average (2.3% of their size, and 0.29 eV at most). VASP in our DFT code's place moved 7 barriers by 0.01 eV on average (0.3% of their size, and 0.02 eV at most), and 4 vacancies' formation energies by 0.01 eV on average (0.3% of their size, and 0.02 eV at most). The search can miss a lower path or form. Of 53 routes that a test searched again, twice as hard and with other potentials, 4 ended with a saddle or a resting form over 0.1 eV lower, and 2 with one that much higher, by up to 23% of the barrier. Binding energies are less sure in proportion. The denser mesh moved 7 of them by 0.03 eV on average (9% of their size, and 0.06 eV at most), and the larger cells moved 10 by 0.04 eV (10%, and 0.14 eV at most).", "doubts": ["Some of these results are doubtful; see the notes after them."], "host": {"name": "θ-TaN", "structure": "WC type", "space_group": "P-6m2 (187)", "r²SCAN lattice constants, Å": [2.936, 2.936, 2.885], "r²SCAN bulk modulus, GPa": 357, "supercell": "128 sites, at least 11.54 Å from their images", "formation energy, eV per atom": {"r²SCAN": -1.33, "PBEsol": -1.33, "RPBE": -0.94, "optB86b-vdW": -1.33}, "r²SCAN mean Bader charges, e": {"Ta": 1.66, "N": -1.66}, "r²SCAN chemical potentials, in eV from the pure elements'": {"Ta-rich": {"Ta": 0.0, "N": -2.65}, "N-rich": {"Ta": -2.65, "N": 0.0}}}, "values": {"migration barrier, eV": {"r²SCAN": 3.37, "PBEsol": 2.91, "RPBE": 2.89, "optB86b-vdW": 2.94, "HSE06": 3.56}, "vacancy's formation energy, eV": {"against pure N": {"r²SCAN": 5.17, "PBEsol": 5.04, "RPBE": 4.18, "optB86b-vdW": 5.05}, "Ta-rich": {"r²SCAN": 2.52, "PBEsol": 2.37, "RPBE": 2.29, "optB86b-vdW": 2.38}, "N-rich": {"r²SCAN": 5.17, "PBEsol": 5.04, "RPBE": 4.18, "optB86b-vdW": 5.05}}, "activation energy with equilibrium vacancies, eV": {"Ta-rich": {"r²SCAN": 4.71, "PBEsol": 4.27, "RPBE": 4.14, "optB86b-vdW": 4.33}, "N-rich": {"r²SCAN": 7.36, "PBEsol": 6.94, "RPBE": 6.03, "optB86b-vdW": 7.0}}, "binding energy of the lowest pair, eV": {"r²SCAN": 1.18, "PBEsol": 1.01, "RPBE": 1.04, "optB86b-vdW": 0.99}, "activation energy at a fixed concentration of vacancies, eV": {"r²SCAN": 2.19, "PBEsol": 1.9, "RPBE": 1.85, "optB86b-vdW": 1.95}, "r²SCAN binding energy of a pair 5.09 Å apart, partly with the quicker settings, eV": 0.37, "the path's highest hop that moves the guest": {"in which": "the guest moves 1.51 Å", "its top over the lowest pair, eV": {"r²SCAN": 0.37, "PBEsol": 0.46, "RPBE": 0.41, "optB86b-vdW": 0.46}}, "directions": "That barrier is for travel within the (0 0 1) plane or any equivalent. A vacancy that goes further than 5.2 Å from the guest wasn't tried, and might open more directions at that barrier.", "migration barrier in all three dimensions (an upper bound), eV": {"r²SCAN": 5.9, "PBEsol": 5.76, "RPBE": 5.26, "optB86b-vdW": 5.65}, "agreement": "r²SCAN, PBEsol, RPBE and optB86b-vdW put the migration barrier from 2.89 to 3.37 eV, a spread of 14% of r²SCAN's value."}, "rates": {"about": "Each is log₁₀ of a rate in s⁻¹, as ν exp(−E/kT) with that functional's energy. ν is 11 THz, the frequency in a sine-shaped well of the limiting hop's r²SCAN height, length and mass. That leaves out the entropy and the number of equivalent hops, which can add two or more decades, and an error of 0.1 eV is 0.75 decades at 400 °C.", "one pair's passages over the highest saddle": {"100 °C": {"r²SCAN": -32.5, "PBEsol": -26.2, "RPBE": -26.0, "optB86b-vdW": -26.7}, "400 °C": {"r²SCAN": -12.2, "PBEsol": -8.7, "RPBE": -8.6, "optB86b-vdW": -9.0}, "800 °C": {"r²SCAN": -2.8, "PBEsol": -0.6, "RPBE": -0.5, "optB86b-vdW": -0.8}}}, "the lowest form, in r²SCAN": {"form": "The guest is on a site of N, 0.44 Å from its centre. Empty site: N (2.5 Å from the guest).", "guest's nearest atoms' distances, Å": {"Ta": [2.22, 2.22, 2.29, 2.29, 2.55, 2.55], "N": [2.69]}, "guest's Bader charge, e": -1.23, "guest's Bader volume, Å³": 13.1, "guest's moment, μB": 0.0, "relaxation volume, Å³": 9.7, "atoms around the guest (x y z from it, Å)": "Ta -0.44 -1.55 -1.53; Ta -0.44 -1.55 1.53; Ta 1.22 1.24 1.49; Ta 1.22 1.24 -1.49; Ta -1.78 1.10 1.45; Ta -1.78 1.10 -1.45; N 2.67 0.34 0.00; N -0.35 0.28 -2.94; N -0.35 0.28 2.94; N -1.84 -2.34 0.00; N 1.18 2.87 0.00; Ta 2.57 -1.39 1.44; Ta 2.57 -1.39 -1.44; N -3.27 0.26 0.00; N -1.80 2.81 0.00"}, "the highest saddle, in r²SCAN": {"on a hop in which": "an atom of N moves 2.99 Å", "that atom's nearest atoms' distances, Å": {"Ta": [2.03, 2.03, 2.34, 2.34, 2.34, 2.34], "N": [2.23]}, "guest's nearest atoms' distances, Å": {"Ta": [2.27, 2.27, 2.36, 2.36, 2.36, 2.36], "N": [2.94]}, "guest's Bader charge, e": -1.07, "guest's Bader volume, Å³": 12.6, "guest's moment, μB": 0.0, "relaxation volume, Å³": 11.3, "atoms around the guest (x y z from it, Å)": "Ta 0.00 -1.65 1.56; Ta 0.00 -1.65 -1.56; Ta 1.52 1.02 -1.49; Ta -1.52 1.02 -1.49; Ta -1.52 1.02 1.49; Ta 1.52 1.02 1.49; N 0.00 -2.94 0.00; N 0.00 0.17 -2.95; N 0.00 0.17 2.95; N 2.98 0.17 0.00; N -2.98 0.17 0.00; N 1.50 2.70 0.00; N -1.50 2.70 0.00"}, "path": {"about": "Energies here are r²SCAN's with the quicker settings, over form A, which is the lowest with the final ones. These hops can be repeated without end, and each round advances the guest by 2.54 Å along [1 2 0] on average.", "forms": {"A": {"energy, eV": 0.0, "form": "The guest is on a site of N, 0.44 Å from its centre. Empty site: N (2.5 Å from the guest)."}, "B": {"energy, eV": 2.92, "form": "The guest is on a site of N, 0.02 Å from its centre. Empty or shared sites: N (2.9 Å from the guest), N (3.0 Å from the guest). An atom of N lies off the sites, 1.85 Å from the guest."}, "C": {"energy, eV": 0.16, "form": "The guest lies off the sites, 1.21 Å from the nearest. Empty sites: N (1.2 Å from the guest), N (1.9 Å from the guest)."}}, "hops": [{"from": "A", "to": "B", "in which": "an atom of N moves 1.73 Å", "top, eV": 3.2}, {"from": "B", "to": "A", "in which": "an atom of N moves 1.73 Å", "top, eV": 3.2}, {"from": "A", "to": "A", "in which": "an atom of N moves 2.99 Å", "top, eV": 3.37}, {"from": "A", "to": "C", "in which": "the guest moves 1.51 Å", "top, eV": 0.28}, {"from": "C", "to": "A", "in which": "the guest moves 0.77 Å", "top, eV": 0.2}]}, "notes_on_the_results": {"doubts": ["In r²SCAN the guest and a vacancy on the N sites still attract by 0.37 eV when 5.09 Å apart. If that comes from the cell's size, that site's solution, binding and activation energies are off by up to as much."]}, "run_times": ["r²SCAN relaxation of the perfect supercell, in our DFT code (128 atoms): 56 s on 16 vCPUs (AMD EPYC).", "r²SCAN single points at the full cutoff, on the fine mesh with a search for lower electronic states, and on the coarse mesh, in our DFT code, 8 runs (127 to 128 atoms): 442 to 2,094 s each on 16 vCPUs (AMD EPYC, Intel Xeon).", "single points in PBEsol, RPBE, optB86b-vdW, in our DFT code, 4 runs (127 to 128 atoms): 117 to 3,038 s each on 8 vCPUs (AMD EPYC, Intel Xeon).", "relaxations of a reference crystal or molecule in each functional, in our DFT code, 8 runs (1 to 2 atoms): 5 to 23 s each on 8 vCPUs (AMD EPYC).", "a search for forms and paths with the learned potential PET-OMat-S 1.0, which only proposes structures (127 atoms): 1,295 s on 8 vCPUs (AMD EPYC).", "a stretch of the search for the lowest path, which is many r²SCAN relaxations and elastic bands, in our DFT code, 6 runs (127 atoms): 5 to 5,636 s each on 16 vCPUs (AMD EPYC, Intel Xeon).", "single points in HSE06, in our DFT code (127 atoms): 64 s on one H200.", "a search for single sites' forms with the learned potential PET-OMat-S 1.0, which only proposes structures, 2 runs (127 to 128 atoms): 42 to 379 s each on 4 vCPUs (AMD EPYC, Intel Xeon).", "r²SCAN relaxations of one site, in our DFT code, 2 runs (127 to 128 atoms): 54 to 285 s each on 8 vCPUs (AMD EPYC)."]}